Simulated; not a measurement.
{"formula": "Zn2AlCr3Se8", "space_group": "R-3m", "property": "band gap and magnetic moments under pressure", "method": {"name": "r²SCAN, from cells of slightly less and more volume with the shape and atoms relaxed, at 0 K", "program": "dft", "known_error": "In our tests of r²SCAN on nine mostly stiff crystals without moments, the gap's dE/d ln V was on average 1.0 eV from the measured one and its dE/dP 7 meV per GPa, though a soft crystal's error per GPa can be many times that, and those tests say nothing of a magnet's slopes."}, "notes": ["The remaining notes are on the crystal's structure and ground state.", "r²SCAN can choose the wrong magnetic order, or give one to a crystal that really has none."], "caution": "Some of these results are doubtful; see the notes after them.", "structure": {"cell": {"a": 7.462, "c": 18.253}, "sites": [["Zn", "6c", 0, 0, 0.3758], ["Al", "3a", 0, 0, 0], ["Cr", "9d", 0.5, 0, 0.5], ["Se", "6c", 0, 0, 0.2409], ["Se", "18h", 0.1542, 0.8458, 0.0866]], "relaxed_in": "r²SCAN", "starting_structure": "a calculated one, made by putting other elements into a structure from the Materials Project or the Crystallography Open Database and relaxing it with the learned potential PET-OMat"}, "values": {"gap_slope_with_pressure_meV_per_GPa": 6.2, "gap_slope_with_log_volume_eV": -0.48, "least_direct_gap_slope_with_log_volume_eV": null, "log_moment_slope_with_log_volume": 0.45, "hydrostatic_bulk_modulus_GPa": 77.5}, "ground_state": {"method": "r²SCAN", "program": "dft", "energy_above_hull_meV_per_atom": 6, "band_gap_eV": 1.33, "magnetic_order": "antiferromagnetic"}, "notes_on_the_results": {"notes": ["With 2% less and more volume (steps of 0.02 in ln V), and the shape and atoms relaxed, in the same magnetic order, the pressure changes by +1.62 and −1.48 GPa, which is a bulk modulus of 77.5 GPa. Each 1% of volume changes a by 0.34% and c by 0.33%.", "The r²SCAN gap changes by +9 meV when squeezed and by −11 meV when stretched, so dE/d ln V is −0.48 eV and dE/dP is 6.2 meV per GPa.", "The least direct gap changes by −17 meV when squeezed and by +4 meV when stretched. Those make no single slope. The squeezed side alone gives a dE/d ln V of 0.86 eV and the stretched side 0.18, and neither counts as a result.", "The integral of the spin density's size, which is 0.77 μB per atom, changes by −0.89% when squeezed and by +0.91% when stretched, so d ln m/d ln V is 0.45.", "A slope of under 1 eV in the volume is within the method's error, so even its sign is unsure.", "The remaining notes are on the crystal's structure and ground state.", "Without a U, the gap in r²SCAN of a compound with moments on an open d shell can be several times too narrow."]}, "run_times": {"this_property": ["r²SCAN relaxation in a fixed cell, 5 runs (28 atoms, 64 k-points, spin-polarised): from 18 s (1 step) to 43 s (4 steps) on 16 vCPUs (AMD EPYC), summing to 2.4 min.", "r²SCAN single point with band energies, 3 runs (28 atoms, 64 k-points, bands at 8 k-points, spin-polarised): 21 to 28 s each on 16 vCPUs (AMD EPYC), summing to 71 s.", "Together these used 57 vCPU-minutes."]}}